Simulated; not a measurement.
{"formula": "Zn2SiO4", "space_group": "Pbca", "property": "orbital make-up of the electronic states", "method": {"name": "r²SCAN, with Löwdin's projections of the states", "program": "our DFT code", "known_error": "In our tests on 61 crystals, our DFT code and VASP agreed within 0.05 eV on a centre and 1 point on a share nine times in ten, but another choice of orbitals often changes a share by 10 to 60% of itself, and typically moves a centre by 0.1 eV, or by 0.3 for an early metal's d and 0.7 for a metal's p."}, "notes": ["Our DFT code projects the states on free atoms' orbitals, made orthogonal by Löwdin's method, and our own script averages over energy, so counts and shares are approximate.", "A shell's centre is the mean energy of the middle 80% of its filled states, over all its element's atoms, and its marks are the means around their 10% and 90% points. Its count includes its share of the bonds, so a formally empty shell has one too.", "What a shell has below the lowest energy that is counted, as in the 2s bands of N, O and F, is left out, so its count can be short.", "In our tests against measurement (in arXiv:1505.05245 and arXiv:2007.11150), r²SCAN put the d states of Zn and Cd 1.6 to 3.2 eV too high.", "Energies are from the valence-band top, and states are counted down to −12 eV, or −17 for Zn 3d. A shell may have gaps between its marks, so its centre is a mean and needn't be a level. Weight in a distant band can pull a mark far out, and the centre too.", "The shares of the highest filled and the lowest empty state are means over any states that are degenerate with them. Those within 0.3 eV can differ, since a flatter band nearby can outweigh that state.", "The remaining notes are on the crystal's structure and ground state.", "The measured crystal that matches it was made under high pressure, and may be only metastable at normal pressure.", "A real form can lie above another if it is made at high pressure or temperature. DFT can also misrank two forms, as r²SCAN puts rutile above anatase, and hcp Co above bcc.", "The gap in r²SCAN is typically 20 to 30% too narrow, by our tests."], "caution": "Some of these results are doubtful; see the notes after them.", "structure": {"cell": {"a": 6.108, "b": 10.905, "c": 9.678}, "sites": [["Zn", "8c", 0.0563, 0.1594, 0.185], ["Zn", "8c", 0.1539, 0.5634, 0.9193], ["Si", "8c", 0.1371, 0.6246, 0.6196], ["O", "8c", 0.0758, 0.1359, 0.9814], ["O", "8c", 0.0971, 0.5132, 0.7301], ["O", "8c", 0.1495, 0.0987, 0.5231], ["O", "8c", 0.1686, 0.7511, 0.2148]], "relaxed_in": "r²SCAN", "starting_structure": "a measured one from the Crystallography Open Database"}, "values": {"filled_shells": {"Zn 3d": {"electrons_per_atom": 9.9, "centre_eV": -4.08, "lower_mark_eV": -5.4, "upper_mark_eV": -1.9}, "Si 3p": {"electrons_per_atom": 0.9, "centre_eV": -4.29, "lower_mark_eV": -5.8, "upper_mark_eV": -1.7}, "O 2p": {"electrons_per_atom": 5.3, "centre_eV": -2.81, "lower_mark_eV": -5.9, "upper_mark_eV": -0.4}}, "shares_within_0.3_eV_of_the_valence_band_top_percent": {"O 2p": 84, "Zn 3d": 14, "the rest": 2}, "shares_within_0.3_eV_of_the_conduction_band_bottom_percent": {"O 2p": 4, "Zn 3d": 1, "Si 3p": 1, "the rest": 94}, "shares_of_the_highest_filled_state_percent": {"O 2p": 83, "Zn 3d": 15, "the rest": 2}, "shares_of_the_lowest_empty_state_percent": {"O 2p": 1, "Zn 3d": 1, "the rest": 98}}, "ground_state": {"method": "r²SCAN", "program": "our DFT code", "energy_above_hull_meV_per_atom": 45, "magnetic_order": "none"}, "notes_on_the_results": {"notes": ["The rest of the states lies in shells that aren't named, such as most elements' outer s, or in no orbital, as between the atoms. At the conduction-band bottom it is so large that the named shells are a poor description. Most metals' empty p shells aren't projected on, so their neighbours' counts and shares take in part of that weight.", "The remaining notes are on the crystal's structure and ground state.", "The crystal lies 45 meV per atom above another structure of this formula, a measured one (COD 9007627) in space group R-3."]}, "run_times": {"this_property": ["Our DFT code, r²SCAN single point with density of states (56 atoms, 36 k-points, 270-point k-mesh for the density of states): 98 s on 16 vCPUs (AMD EPYC)."]}}